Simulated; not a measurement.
{"formula": "HgMn4Cl8", "space_group": "C2/m", "property": "effective masses", "method": {"name": "r²SCAN+U without spin–orbit coupling or phonons, as the bare bands' conductivity masses, averaged over each edge's carriers at 300 K", "program": "The DFT code and BoltzTraP2 26.3.1", "known_error": "We have no test on magnets, whose masses depend strongly on the functional and the U."}, "notes": ["A carrier's mass is the harmonic mean over directions.", "The distance to the next band is the least at one k-point, among the states within 0.1 eV of the edge.", "A density-of-states mass is that of one band with both spins which would hold as many carriers.", "The moments are held in their order, which a real crystal may have lost at 300 K. Another order, even of nearly the same energy, can halve or double a heavy mass.", "Values are capped at 50 mₑ. A heavier mass is only rough, and the interpolation's noise can make it far too light.", "These masses can depend strongly on the U, and with the same U two codes differed by a quarter in one of our tests. Real carriers in such a crystal may hop as small polarons, which are left out.", "Coordinates of k are in the reciprocal axes of the conventional cell.", "The remaining notes are on the crystal's structure and ground state.", "In our tests on five chlorides and bromides, the gap in r²SCAN with a U was up to 1.5 eV too narrow.", "r²SCAN+U can choose the wrong magnetic order, or give one to a crystal that really has none."], "values": {"electron_mass_mₑ": 2.5, "electron_masses_by_direction_mₑ": {"along b": 0.84, "along a": "over 50", "normal to the ab plane": "over 50"}, "electron_density_of_states_mass_mₑ": 5.4, "effective_density_of_conduction_states_at_300_K_per_cm3": 3.2e+20, "conduction_bottom_at": "zone-boundary point k = (1, 0, 0)", "distance_to_the_next_conduction_band_of_its_spin_eV": 0.16, "distance_to_the_conduction_bottom_of_the_other_spin_eV": 0.01, "hole_mass_mₑ": 1.4, "hole_masses_by_direction_mₑ": {"along b": 0.47, "at 3° from the normal to the ab plane": "over 50", "at 3° from a": "over 50"}, "hole_density_of_states_mass_mₑ": 5.3, "effective_density_of_valence_states_at_300_K_per_cm3": 3e+20, "valence_top_at": "zone-boundary point k = (0.5, 0.5, −0.5)", "distance_to_the_next_valence_band_of_its_spin_eV": 1.78, "distance_to_the_valence_top_of_the_other_spin_eV": 0.01}, "structure": {"cell": {"a": 18.101, "b": 3.729, "c": 12.492, "beta": 131.19}, "sites": [["Hg", "2a", 0, 0, 0], ["Mn", "4i", 0.1473, 0, 0.4702], ["Mn", "4i", 0.3364, 0, 0.1744], ["Cl", "4i", 0.0398, 0, 0.7338], ["Cl", "4i", 0.2896, 0, 0.929], ["Cl", "4i", 0.3363, 0, 0.6518], ["Cl", "4i", 0.3631, 0, 0.4029]], "relaxed_in": "r²SCAN+U (U = 1.7 eV on Mn)", "starting_structure": "a calculated one from the Alexandria database"}, "ground_state": {"method": "r²SCAN+U", "program": "dft", "energy_above_hull_meV_per_atom": 27, "magnetic_order": "ferrimagnetic"}, "notes_on_the_results": {"notes": ["Electrons, whose edge lies at the zone-boundary point k = (1, 0, 0): 0.84 mₑ along b, 63 along a and 280 normal to the ab plane, with a harmonic mean of 2.47. Their density-of-states mass, that of one band with both spins which would hold as many carriers as all their valleys do, is 5.42 mₑ. At the edge's own wavevector, the next band of its spin lies 0.23 eV higher. Among the states within 0.1 eV of the edge, that vertical distance falls to about 0.16 eV. The other spin's edge lies about 0.01 eV higher.", "Holes, whose edge lies at the zone-boundary point k = (0.5, 0.5, −0.5): 0.47 mₑ along b, 56 at 3° from the normal to the ab plane and 190 at 3° from a, with a harmonic mean of 1.41. Their density-of-states mass, that of one band with both spins which would hold as many carriers as all their valleys do, is 5.28 mₑ. At the edge's own wavevector, the next band of its spin lies 1.90 eV lower. Among the states within 0.1 eV of the edge, that vertical distance falls to about 1.78 eV. The other spin's edge lies about 0.01 eV lower.", "The remaining notes are on the crystal's structure and ground state.", "Its opposed Mn moments are equal, as in an antiferromagnet, and it counts as ferrimagnetic only because no symmetry relates their sites."]}, "run_times": {"this_property": ["r²SCAN+U single point with band energies, 6 runs (13 atoms, 160 k-points, spin-polarised): from 20 s (bands at 60 k-points) to 66 s (bands at 320 k-points) on 16 vCPUs (Intel Xeon), summing to 4.6 min.", "BoltzTraP2, band interpolation and Boltzmann transport (13 atoms, 8 bands, 572 irreducible k-points): 7 s on 4 vCPUs (AMD EPYC).", "Together these used 74 vCPU-minutes."]}}